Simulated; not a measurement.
{"formula": "Y3Ni2Ga7", "space_group": "Cmmm", "property": "optical response and colour of a metal", "method": {"name": "r²SCAN", "program": "dft", "known_error": "In our tests on 21 metals, its reflectance near 633 nm missed the measured one by 4 percentage points in the median, but by 19 to 28 in copper, TiN and AuAl₂, and in an earlier test by 38 in VN."}, "notes": ["The spectrum is that of independent particles, without local fields or spin–orbit coupling. The free electrons' damping isn't calculated, but taken as 0.1 eV. The transitions between bands are smeared by 0.1 eV, and their lifetimes, which would smooth peaks and dips, are left out.", "A reflectance is a flat surface's at normal incidence, and the colour is that of its mirror reflection in daylight. They and ε are means over polarisations. The film is free-standing and has that mean ε, and the sunlight is AM1.5G. The sphere is far smaller than the wavelength, and a value for a range is a mean over photon energy.", "The lowest plasmon is taken as the first energy at which ε₁ rises through zero with an ε₂ under 2, or under 5 if that zero is sharp. The strongest peak of energy loss can lie far higher. Over 8 eV ε₁ often grazes zero, so the plasmon can be many eV wide, and another zero could have counted. Its energy hasn't been tested against measurement."], "structure": {"cell": {"a": 4.14, "b": 25.506, "c": 4.148}, "sites": [["Y", "2a", 0, 0, 0], ["Y", "4j", 0, 0.3181, 0.5], ["Ni", "4i", 0, 0.1303, 0], ["Ga", "2c", 0.5, 0, 0.5], ["Ga", "4i", 0, 0.2223, 0], ["Ga", "4i", 0, 0.4139, 0], ["Ga", "4j", 0, 0.0863, 0.5]], "relaxed_in": "r²SCAN", "starting_structure": "a calculated one from the Alexandria database"}, "values": {"unscreened_plasma_energy_of_free_electrons_eV": 4.24, "least_unscreened_plasma_energy_over_polarisations_eV": 2.55, "polarisation_of_plasmon_and_onset": "along a", "lowest_plasmon_eV": 14.11, "interband_onset_eV": null, "reflectance_percent": {"450 nm": 46, "550 nm": 54, "633 nm": 61, "650 nm": 63}, "permittivity_at_633_nm": {"ε1": -7.6, "ε2": 16}, "interband_ε2": {"0.5 eV": 41, "0.75 eV": 41, "1 eV": 39, "1.25 eV": 41, "1.5 eV": 35, "2 eV": 15, "3 eV": 13, "5 eV": 8.9}, "plasmonic_quality_−ε1/ε2_at_633_nm": 0.48, "colour_CIELAB": {"L*": 78, "a*": 4, "b*": 8, "C*": 9}, "sunlight_absorbed_by_an_opaque_piece_percent": 40, "daylight_through_a_10_nm_film_percent": 31, "width_of_hyperbolic_range_eV": 0.0, "absorption_of_a_small_sphere_in_water_um2_per_um3": {"400 to 700 nm": 19, "700 to 1350 nm": 4.4}, "mean_interband_ε2_from_800_to_2500_nm": 40}, "ground_state": {"method": "r²SCAN", "program": "dft", "energy_above_hull_meV_per_atom": 25, "magnetic_order": "none"}, "notes_on_the_results": {"notes": ["The free electrons' plasma energy is 4.24 eV (4.9 along a, 2.5 along b and 4.9 along c). The plasmon is given for light polarised along a, where the crystal conducts best. That polarisation's ε₁ first rises through zero at 2.42 eV, but with an ε₂ of 14 that is too damped to count as a plasmon. The lowest zero that is sharp, or has little loss, is the plasmon at 14.11 eV.", "For light polarised along a, the ε₂ of the transitions between bands is already over 1 at 0.3 eV, the lowest energy that is looked at, so no onset is given. A clear window, in which it stays under 1 just above the plasmon, is looked for only where the plasmon lies under 5 eV.", "At 633 nm, by axis, ε is −4.6 + 16i along a, −14 + 15i along b and −3.8 + 16i along c. Depending on the polarisation, it reflects 57% along a, 72% along b and 55% along c, a contrast of 16 points by the unrounded values.", "The absorption of a small sphere of it in water has no strong, clear peak between 0.5 and 5 eV, but rises to 58 μm² per μm³ by 5 eV. The sphere's plasmon needs ε₁ near −3.5 and a small ε₂.", "From 0.3 eV, the lowest energy that is looked at, to 1.28 eV, ε₁ is negative for one polarisation and positive for another, and that is the widest of several such stretches. But to count as hyperbolic it has to be larger in size than ε₂ in both, and no such range is 0.05 eV wide. Within that stretch it comes nearest at 0.52 eV, where ε is −61 + 58i along a, 40 + 56i along b and −57 + 45i along c."]}, "run_times": {"this_property": ["r²SCAN single point with independent-particle optics (12 atoms, 432 k-points, 174 bands, k·p interpolation between the k-points): 68 s on 16 vCPUs (Intel Xeon)."]}}